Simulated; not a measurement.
{"formula": "RbLiGaI3", "space_group": "P2_1/m", "property": "relaxed structure and formation energy", "method": {"name": "r²SCAN+rVV10", "program": "our DFT code"}, "notes": ["A learned potential took the relaxation's first steps, and DFT finished it. No distortion of lower symmetry was looked for, except any that an order of spins or orbitals brings, so the crystal may be unstable against one.", "The values with spin–orbit coupling rest on a further run, with no atom moved. All the others leave it out. In our tests on six compounds, our DFT code and VASP differed by 0.01 eV per atom on average in the coupling's effect on the formation energy.", "The hull is built from a list of measured and predicted phases of these elements, in the same method. Most of those were relaxed by a learned potential and then loosely by DFT, which in a few left the potential's cell as it was.", "A label such as I1 counts that element's sites, in the structure's order.", "The formation energy is relative to bcc Rb, bcc Li, α-Ga and solid I₂.", "Our list of phases has no other structure of this formula, so none was compared.", "The gap of a halide in r²SCAN+rVV10 is typically 25 to 35% too narrow, by our tests."], "values": {"formation_energy_eV_per_atom": -1.094, "energy_above_hull_meV_per_atom": 92, "cohesive_energy_eV_per_atom": 2.73, "band_gap_eV": 3.17, "gap_is_direct": false, "least_direct_gap_eV": 3.25, "density_g_per_cm3": 3.84, "volume_Å3_per_atom": 39.09, "magnetic_order": "none", "formation_energy_with_spin_orbit_eV_per_atom": -1.08, "band_gap_with_spin_orbit_eV": 3.11, "least_direct_gap_with_spin_orbit_eV": 3.18, "dimensions_of_bonding": 3, "is_polar": false, "nearest_neighbours_Å": {"Li–I": 2.7, "Ga–I": 3.08, "Rb–I": 3.62}, "neighbours": {"Rb": "7 I at 3.62 to 3.82 Å", "Li": "4 I (1 at 2.70, 2 at 2.80 and 1 at 2.83 Å) [LiI₄ tetrahedron, angles 102 to 116°]", "Ga": "6 I at 3.08 to 3.59 Å [GaI₆ octahedron, uneven bonds, angles 85 to 95°]", "I1": "1 Li at 2.70 Å, 2 Ga at 3.32 Å and 3 Rb (1 at 3.68 and 2 at 3.69 Å)", "I2": "3 Ga (1 at 3.08 and 2 at 3.25 Å) and 2 Rb at 3.62 Å", "I3": "3 Li (2 at 2.80 and 1 at 2.83 Å), 1 Ga at 3.59 Å and 2 Rb at 3.82 Å"}, "shortest_distances_of_other_pairs_Å": {"Li–Li": 3.52, "Li–Ga": 3.89}, "lowest_mixture_of_other_formulas": [{"formula": "RbGaI3", "space_group": "P2_1/c", "share_of_atoms": 0.417, "formation_energy_eV_per_atom": -1.062, "structure_is_from": "Alexandria"}, {"formula": "LiI", "space_group": "Fm-3m", "share_of_atoms": 0.25, "formation_energy_eV_per_atom": -1.365, "structure_is_from": "the Materials Project"}, {"formula": "Rb2LiI3", "space_group": "Pnma", "share_of_atoms": 0.25, "formation_energy_eV_per_atom": -1.609, "structure_is_from": "Alexandria"}, {"formula": "Ga", "share_of_atoms": 0.083}], "energy_above_that_mixture_meV_per_atom": 92}, "structure": {"cell": {"a": 9.854, "b": 4.704, "c": 10.506, "beta": 105.61}, "sites": [["Rb", "2e", 0.195, 0.25, 0.2337], ["Li", "2e", 0.0984, 0.25, 0.6126], ["Ga", "2e", 0.6597, 0.25, 0.129], ["I", "2e", 0.1023, 0.25, 0.8707], ["I", "2e", 0.5494, 0.25, 0.8251], ["I", "2e", 0.8076, 0.25, 0.481]], "relaxed_in": "r²SCAN+rVV10", "before_relaxation": {"source": "a calculated one from the Alexandria database", "space_group": "P2_1/m", "cell": {"a": 10.299, "b": 4.764, "c": 10.834, "beta": 102.25}, "sites": [["Rb", "2e", 0.1765, 0.25, 0.2132], ["Li", "2e", 0.0929, 0.25, 0.6025], ["Ga", "2e", 0.6498, 0.25, 0.1406], ["I", "2e", 0.1132, 0.25, 0.8574], ["I", "2e", 0.5701, 0.25, 0.8481], ["I", "2e", 0.8186, 0.25, 0.4934]]}}, "notes_on_the_results": {"notes": ["Through its 4 I, Li shares edges with 2 Li and 2 Ga, and corners with 2 Li (Li–I–Li 114°) and 1 Ga. Through its 6 I, Ga shares edges with 2 Li and 4 Ga, and a corner with 1 Li. That count leaves out Rb.", "No moments survive from a start with parallel spins.", "The band gap is indirect, from a point near k = (0, 0.2, 0.5) to the zone-boundary point k = (0.5, 0, −0.5). The least direct gap lies at the zone-boundary point k = (0.5, 0, −0.5). Here k is in the reciprocal axes of the conventional cell."], "on_the_method": {"known_error": "On compounds with a large volume per atom in our tests, it missed measured formation enthalpies by 0.06 eV per atom and volumes by 1.7% on average. Its competing phases and elements may have used any of our builds. Put on one zero, their energies agreed within 0.13 meV per atom in nine of ten, but about one magnetic run in fifty ended in another state."}}, "run_times": {"relaxation_and_ground_state": ["The learned potential PET-MAD, first guess at the structure, which DFT may not use (12 atoms): 15 s on 4 vCPUs (AMD EPYC).", "Our DFT code, r²SCAN+rVV10 single point, 2 runs (12 atoms): 11 s (16 k-points) and 23 s (24 k-points, spin-polarised) on 4 vCPUs (Intel Xeon).", "Our DFT code, r²SCAN+rVV10 relaxation, 3 runs (12 atoms): from 12 s (24 k-points, 2 steps) to 17 s (24 k-points, 8 steps) on 16 vCPUs (Intel Xeon), summing to 43 s.", "Our DFT code, r²SCAN+rVV10 single point with band energies, 2 runs (12 atoms, 24 k-points): 14 s (bands at 58 k-points) and 20 s (bands at 45 k-points) on 16 vCPUs (Intel Xeon).", "Our DFT code, r²SCAN+rVV10+SOC single point with band energies (12 atoms, 16 k-points, bands at 12 k-points): 15 s on 16 vCPUs (Intel Xeon).", "Together these used 28 vCPU-minutes."]}}